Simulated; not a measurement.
{"formula": "ZnNi3O7", "space_group": "R-3", "property": "orbital make-up of the electronic states", "method": {"name": "r²SCAN+U (U = 2.4 eV on Ni), with Löwdin's projections of the states", "program": "our DFT code", "known_error": "In our tests on eleven compounds of Cr to Ni, VASP's U, which acts on other orbitals than our DFT code's, gave the d states 1 to 9 points more of the valence edge, in one made the lowest empty state another band's, and moved the d states' centre up by up to 0.4 eV and the anion's p down by up to 0.6 in the five where those were compared, while another choice of orbitals often changes a share by 10 to 60% of itself."}, "notes": ["Our DFT code projects the states on free atoms' orbitals, made orthogonal by Löwdin's method, and our own script averages over energy, so counts and shares are approximate.", "A shell's centre is the mean energy of the middle 80% of its filled states, over all its element's atoms, and its marks are the means around their 10% and 90% points. Its count includes its share of the bonds, so a formally empty shell has one too.", "What a shell has below the lowest energy that is counted, as in the 2s bands of N, O and F, is left out, so its count can be short.", "In our tests against measurement (in arXiv:1505.05245 and arXiv:2007.11150), r²SCAN put the d states of Zn and Cd 1.6 to 3.2 eV too high.", "Energies are from the valence-band top, and states are counted down to −12 eV, or −17 for Zn 3d. A shell may have gaps between its marks, so its centre is a mean and needn't be a level. Weight in a distant band can pull a mark far out, and the centre too.", "The U lowers the filled states of the shell that it acts on and raises the empty ones, so these figures depend on its size.", "The shares of the highest filled and the lowest empty state are means over any states that are degenerate with them. Those within 0.3 eV can differ, since a flatter band nearby can outweigh that state.", "The rest of the states lies in shells that aren't named, such as most elements' outer s, or in no orbital, as between the atoms. Most metals' empty p shells aren't projected on, so their neighbours' counts and shares take in part of that weight.", "The remaining notes are on the crystal's structure and ground state.", "In a compound of low-spin Fe, Co or Ni without moments, the gap in r²SCAN+U can be too wide as well as too narrow."], "structure": {"cell": {"a": 7.372, "c": 14.058}, "sites": [["Zn", "6c", 0, 0, 0.1249], ["Ni", "18f", 0.0474, 0.2403, 0.6663], ["O", "6c", 0, 0, 0.2645], ["O", "18f", 0.0453, 0.2378, 0.4007], ["O", "18f", 0.0533, 0.2643, 0.927]], "relaxed_in": "r²SCAN+U (U = 2.4 eV on Ni)", "starting_structure": "a guess, made by putting other elements into another crystal's structure, and relaxing or resizing it with learned potentials"}, "values": {"filled_shells": {"Zn 3d": {"electrons_per_atom": 9.9, "centre_eV": -4.41, "lower_mark_eV": -5.8, "upper_mark_eV": -2.3}, "Ni 3d": {"electrons_per_atom": 7.9, "centre_eV": -3.71, "lower_mark_eV": -6.0, "upper_mark_eV": -1.4}, "O 2p": {"electrons_per_atom": 4.9, "centre_eV": -3.07, "lower_mark_eV": -6.1, "upper_mark_eV": -0.5}}, "shares_within_0.3_eV_of_the_valence_band_top_percent": {"O 2p": 80, "Ni 3d": 13, "Zn 3d": 5, "the rest": 1}, "shares_within_0.3_eV_of_the_conduction_band_bottom_percent": {"Ni 3d": 51, "O 2p": 41, "the rest": 7}, "shares_of_the_highest_filled_state_percent": {"O 2p": 76, "Ni 3d": 18, "Zn 3d": 5, "the rest": 2}, "shares_of_the_lowest_empty_state_percent": {"Ni 3d": 53, "O 2p": 39, "the rest": 8}}, "ground_state": {"method": "r²SCAN+U", "program": "our DFT code", "energy_above_hull_meV_per_atom": 118, "magnetic_order": "none"}, "run_times": {"this_property": ["Our DFT code, r²SCAN+U single point with density of states (22 atoms, 5×5×5 k-mesh, 10×10×10 k-mesh for the density of states): 33 s on 16 vCPUs (AMD EPYC)."]}}